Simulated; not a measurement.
{"subject": "Zn₂SnO₄ with Hf on 25% of the Sn sites (3.1×10²¹ cm⁻³)", "series": ["Dopants on 25% of the Sn sites of Zn₂SnO₄ (3.1×10²¹ cm⁻³)", "Hf on Sn in Zn₂SnO₄"], "host": {"name": "Zn₂SnO₄", "space_group": "P4_122", "conventional_vectors_ang": {"a": [6.133, 0.0, 0.0], "b": [0.0, 6.133, 0.0], "c": [0.0, 0.0, 8.615]}, "about": "Its lattice was relaxed beforehand in our DFT code, with r²SCAN. It's an inverse spinel with its octahedral Zn and Sn ordered.", "conduction_edge_at": "Γ", "valence_edge_at": "0.56 of the way from Γ to Z"}, "cell": {"about": "One neutral dopant in a periodic cell with the undoped lattice, so the dopants form an ordered array, all of them substitutional, with no pairs, clusters or compensating defects. It doesn't show whether so much can be dissolved, or how much of it would be active in a real sample. In particular, one neutral dopant can't form a negative DX centre by taking another's electron.", "formula": "Zn8Sn3O16Hf", "nearest_dopants_apart_ang": 6.1, "vectors_ang": [[6.133, 0.0, 0.0], [0.0, 6.133, 0.0], [0.0, 0.0, 8.615]]}, "structure": {"method": "r²SCAN in VASP 6.6.1 (our patched build), on a k-mesh of 4×4×4, shifted off Γ, with our own optimiser. PBEsol first relaxed 6 starts with no symmetry in a cell of 56 atoms: the dopant on its site, with its neighbours moved out or in, with a bond broken in either of two ways, and shaken. r²SCAN then relaxed the lowest few there, each with the symmetry that it nearly had, and the best once more with no symmetry and a bond stretched. The lowest, and up to three others that might be lower at this concentration, were then relaxed in this cell. A form with less symmetry is taken only if it's lower by about 0.03 eV. In r²SCAN, a dopant whose valence differs from the replaced atom's began with a moment, and unless one is given lost it, or was lower without it. A hybrid's own relaxation, which wasn't run, might trap a carrier that this leaves free.", "site": "Sn site, beside 6 O", "point_group": "2", "keeps_the_site's_symmetry": true, "dopant's_move_ang": 0.08, "bonds_ang": ["O 2.006", "O 2.006", "O 2.082", "O 2.082", "O 2.163", "O 2.163"], "the_replaced_atom's_bonds_ang": ["O 2.035", "O 2.035", "O 2.080", "O 2.080", "O 2.112", "O 2.112"], "atoms_near_the_dopant_ang": ["Hf 0.000 0.000 0.000", "O 1.509 -1.320 0.033", "O -1.509 -1.320 -0.033", "O 0.118 0.238 2.065", "O -0.118 0.238 -2.065", "O -1.486 1.568 -0.090", "O 1.486 1.568 0.090", "Zn 1.698 -1.354 2.160", "Zn -1.698 -1.354 -2.160"]}, "lattice_strain": {"method": "r²SCAN in VASP 6.6.1 (our patched build): the doped cell's stress, less the undoped cell's and corrected for the plane waves' cutoff and the forces left on its atoms, over the host's stiffness. This is the strain that would free the cell, to first order, averaged over the dopant's orientations. It includes the free carriers' own effect. The bands below are at the undoped lattice, and the gap's further change is the undoped host's under this strain, in r²SCAN.", "known_error": "Against measured lattices, for 17 dopants in Si, Ge, diamond, GaAs, GaSb and two oxides, the median error in the strain over the dopants' density was 0.25 Å³, or 9%, with every sign right, which passed our check. In those oxides, Nb's in SrTiO₃ was 1% too large, and Sn's in In₂O₃ 37% too small. It has no layered host.", "mean_linear_strain_percent": 0.048, "by_axis_percent": {"across c": 0.107, "along c": -0.069}, "linear_strain_over_the_dopants'_density_ang3": 0.16, "gap's_further_change_eV": -0.002}, "bands": {"method": "Each method is a self-consistent run in VASP 6.6.1 (our patched build) on the structure above, with a Gaussian smearing of 0.08 eV and no spin–orbit coupling. Our own script unfolds its orbitals by projecting them on the host's Bloch states. A doped cell's band edge is where most of the weight of the host's edge state has gone, so the dopant's own states may lie in the gap beyond it. Where the dopant splits degenerate states, an edge or valley is the mean of those that fold onto one k-point of the cell. Changes are from the same cell with no dopant, and an edge's own shift is against the mean potential at the cores of the host's atoms beyond the dopant's neighbours. A share on an atom is that of the weight within all the atoms' spheres. Carriers count as free where over half of their orbital (or 35%, if that gives a whole number of them) lies on the host's few states nearest the edge, or nearly all on its nearest dozen, and the edge itself holds some. Two filled orbitals that share one such state evenly count as one. The plane waves reach 430 eV, with the PAW files Hf_pv, O_GW, Sn_d and Zn_GW.", "known_error": "It missed our check on the differences between one host's dopants. In our tests on F in ZnO and Al in Si, a cutoff of 620 eV with finer grids moved the meta-GGAs' change of gap, Fermi level and mass by at most 1%. For Al in 54 atoms of Si, a finer k-mesh moved HSE06's by 3%, 1% and under 1%. The array's shape matters. For 147 dopants in two shapes of cell, scaled to one concentration, r²SCAN's change of gap differed by a median of 0.012 eV (28% of it), and for one in ten by over 0.04 eV, or more than its own size.", "HSE06, a screened hybrid": {"k_mesh": "3×3×3, through Γ", "spin": "It was run without spin.", "outcome": "It gives no free carriers.", "undoped_gap_eV": 3.228, "gap_change_eV": 0.298, "conduction_edge": {"shift_eV": 0.291, "weight_kept_percent": 93, "on_the_dopant_percent": 1.7}, "valence_edge": {"shift_eV": -0.007, "weight_kept_percent": 98, "on_the_dopant_percent": 0.3}, "gap_between_the_cell's_filled_and_empty_bands_at_the_k_points_run_eV": 3.497, "conduction_band_at_the_level_that_one_electron_for_each_dopant_would_reach": {"slope_over_the_undoped_band's": 1.02, "with_only_the_seven_nearest_put_down_to_the_array": 1.02, "with_the_array's_own_slowing": 0.95, "weight_kept_percent": 90, "on_the_dopant_percent": 1.7, "mostly_in_its_shell": "d", "on_the_replaced_atom_when_undoped_percent": 6.1}}, "r²SCAN, a meta-GGA": {"k_mesh": "6×6×6, shifted off Γ", "spin": "It was run without spin.", "outcome": "It gives no free carriers.", "undoped_gap_eV": 2.006, "gap_change_eV": 0.308, "conduction_edge": {"shift_eV": 0.289, "weight_kept_percent": 92, "on_the_dopant_percent": 1.8}, "valence_edge": {"shift_eV": -0.019, "weight_kept_percent": 98, "on_the_dopant_percent": 0.3}, "gap_between_the_cell's_filled_and_empty_bands_at_the_k_points_run_eV": 2.287, "conduction_band_at_the_level_that_one_electron_for_each_dopant_would_reach": {"slope_over_the_undoped_band's": 1.02, "with_only_the_seven_nearest_put_down_to_the_array": 1.02, "with_the_array's_own_slowing": 0.95, "weight_kept_percent": 90, "on_the_dopant_percent": 1.7, "mostly_in_its_shell": "d", "on_the_replaced_atom_when_undoped_percent": 5.5}}, "TASK, a meta-GGA made for band gaps": {"k_mesh": "6×6×6, shifted off Γ", "spin": "It was run without spin.", "outcome": "It gives no free carriers.", "undoped_gap_eV": 2.893, "gap_change_eV": 0.328, "conduction_edge": {"shift_eV": 0.305, "weight_kept_percent": 92, "on_the_dopant_percent": 1.6}, "valence_edge": {"shift_eV": -0.023, "weight_kept_percent": 99, "on_the_dopant_percent": 0.2}, "gap_between_the_cell's_filled_and_empty_bands_at_the_k_points_run_eV": 3.194, "conduction_band_at_the_level_that_one_electron_for_each_dopant_would_reach": {"slope_over_the_undoped_band's": 1.03, "with_only_the_seven_nearest_put_down_to_the_array": 1.03, "with_the_array's_own_slowing": 0.94, "weight_kept_percent": 89, "on_the_dopant_percent": 1.8, "mostly_in_its_shell": "d", "on_the_replaced_atom_when_undoped_percent": 6.4}}, "LAK, a meta-GGA made for gaps and bonding": {"k_mesh": "6×6×6, shifted off Γ", "spin": "It was run without spin.", "outcome": "It gives no free carriers.", "undoped_gap_eV": 2.266, "gap_change_eV": 0.3, "conduction_edge": {"shift_eV": 0.281, "weight_kept_percent": 93, "on_the_dopant_percent": 1.8}, "valence_edge": {"shift_eV": -0.019, "weight_kept_percent": 98, "on_the_dopant_percent": 0.3}, "gap_between_the_cell's_filled_and_empty_bands_at_the_k_points_run_eV": 2.541, "conduction_band_at_the_level_that_one_electron_for_each_dopant_would_reach": {"slope_over_the_undoped_band's": 1.02, "with_only_the_seven_nearest_put_down_to_the_array": 1.01, "with_the_array's_own_slowing": 0.95, "weight_kept_percent": 91, "on_the_dopant_percent": 1.7, "mostly_in_its_shell": "d", "on_the_replaced_atom_when_undoped_percent": 5.7}}, "agreement": "The methods agree on the number of free carriers. At the undoped lattice the gap widens in HSE06, r²SCAN, TASK and LAK."}, "run_times": ["PBEsol relaxation of a doped cell in VASP, 6 runs (56 atoms): 237 to 535 s each on 8 vCPUs (AMD EPYC, Intel Xeon).", "r²SCAN relaxation of a doped cell in VASP, 2 runs (56 atoms): 846 to 1,814 s each on 32 vCPUs (AMD EPYC, Intel Xeon).", "r²SCAN relaxation of a doped cell in VASP (28 atoms): 722 s on 16 vCPUs (Intel Xeon).", "r²SCAN stress of the doped cell in VASP (28 atoms): 1,015 s on 16 vCPUs (AMD EPYC).", "r²SCAN stress of the undoped cell in VASP (28 atoms): 260 s on 16 vCPUs (Intel Xeon).", "r²SCAN bands of the doped cell in VASP (28 atoms): 746 s on 16 vCPUs (Intel Xeon).", "r²SCAN bands of the undoped cell in VASP (28 atoms): 406 s on 16 vCPUs (AMD EPYC).", "TASK bands of the doped cell in VASP (28 atoms): 713 s on 16 vCPUs (Intel Xeon).", "TASK bands of the undoped cell in VASP (28 atoms): 573 s on 16 vCPUs (Intel Xeon).", "LAK bands of the doped cell in VASP (28 atoms): 977 s on 16 vCPUs (AMD EPYC).", "LAK bands of the undoped cell in VASP (28 atoms): 308 s on 16 vCPUs (Intel Xeon).", "HSE06 bands of the doped cell in VASP (28 atoms): 2,021 s on 32 vCPUs (AMD EPYC).", "HSE06 bands of the undoped cell in VASP (28 atoms): 2,607 s on 32 vCPUs (AMD EPYC)."]}